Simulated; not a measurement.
{"formula": "Pb3AtBr5", "space_group": "C2/m", "property": "relaxed structure and formation energy", "method": {"name": "r²SCAN+rVV10", "program": "dft", "known_error": "On compounds with a large volume per atom in our tests, it missed measured formation enthalpies by 0.06 eV per atom and volumes by 1.7% on average."}, "notes": ["A learned potential took the relaxation's first steps, and DFT finished it. No distortion of lower symmetry was looked for, except any that an order of spins or orbitals brings, so the crystal may be unstable against one.", "The values with spin–orbit coupling rest on a further run, with no atom moved. All the others leave it out. In our tests on four compounds of Pb, formation energies lay 0.12 eV per atom below measured enthalpies on average without the coupling, and 0.03 below with it.", "The hull is built from a list of measured and predicted phases of these elements, in the same method. Most of those were relaxed by a learned potential and then loosely by DFT, which in a few left the potential's cell as it was.", "A label such as Pb1 counts that element's sites, in the structure's order.", "Our list of phases has no other structure of this formula, so none was compared.", "Nearly all the compounds of At from which the hull is built are copies of like elements' compounds, so a missing competing phase is likelier than usual.", "Spin–orbit coupling, left out unless a result names it, is strong in At. In our r²SCAN tests it raised four astatides' formation energies by 0.2 eV per At atom, lowered KAtF₄'s by as much, and narrowed the astatides' gaps by up to 0.9 eV.", "Astatine has no stable isotope, so this crystal is radioactive.", "Without spin–orbit coupling, the gap in r²SCAN+rVV10 of a halide of Tl or Pb is typically about 10% too narrow.", "With spin–orbit coupling a gap in r²SCAN+rVV10 is usually too narrow, so it needn't be nearer the real one than the gap without."], "structure": {"cell": {"a": 13.889, "b": 9.878, "c": 11.208, "beta": 113.58}, "sites": [["Pb", "2a", 0, 0, 0], ["Pb", "2c", 0, 0, 0.5], ["Pb", "4i", 0.3289, 0, 0.8311], ["Pb", "4i", 0.3563, 0, 0.3189], ["At", "4i", 0.1226, 0, 0.3134], ["Br", "4g", 0, 0.3058, 0], ["Br", "4i", 0.2291, 0, 0.0242], ["Br", "4i", 0.4099, 0, 0.6113], ["Br", "8j", 0.1553, 0.1972, 0.6845]], "relaxed_in": "r²SCAN+rVV10", "before_relaxation": {"source": "a guess, made by putting other elements into another crystal's structure, with its cell estimated from like compounds, by learned potentials and a fit to DFT's volumes", "space_group": "C2/m", "cell": {"a": 13.993, "b": 10.024, "c": 11.359, "beta": 113.97}, "sites": [["Pb", "2a", 0, 0, 0], ["Pb", "2c", 0, 0, 0.5], ["Pb", "4i", 0.3276, 0, 0.8349], ["Pb", "4i", 0.3587, 0, 0.3242], ["At", "4i", 0.122, 0, 0.3132], ["Br", "4g", 0, 0.3051, 0], ["Br", "4i", 0.2304, 0, 0.0276], ["Br", "4i", 0.41, 0, 0.6126], ["Br", "8j", 0.1574, 0.1981, 0.6784]]}}, "values": {"formation_energy_eV_per_atom": -0.901, "energy_above_hull_meV_per_atom": 74, "band_gap_eV": 2.46, "gap_is_direct": false, "least_direct_gap_eV": 2.58, "density_g_per_cm3": 5.8, "volume_Å3_per_atom": 39.15, "magnetic_order": "none", "formation_energy_with_spin_orbit_eV_per_atom": -0.798, "band_gap_with_spin_orbit_eV": 1.43, "least_direct_gap_with_spin_orbit_eV": 1.47, "dimensions_of_bonding": 3, "is_polar": false, "nearest_neighbours_Å": {"Pb–Br": 3.0, "Pb–At": 3.18}, "neighbours": {"Pb1": "4 Br (2 at 3.02 and 2 at 3.08 Å) and 2 At at 3.23 Å [PbBr₄At₂ octahedron, angles 80 to 100°]", "Pb2": "4 Br at 3.03 Å and 2 At at 3.18 Å [PbBr₄At₂ octahedron, angles 80 to 100°]", "Pb3": "6 Br at 3.00 to 3.09 Å [PbBr₆ octahedron, angles 78 to 101°]", "Pb4": "5 Br (2 at 3.00, 1 at 3.02 and 2 at 3.06 Å) and 1 At at 3.22 Å [PbBr₅At octahedron, angles 80 to 112°]", "At": "3 Pb (1 at 3.18, 1 at 3.22 and 1 at 3.23 Å)", "Br1, Br2 and Br3": "3 Pb at 3.00 to 3.09 Å", "Br4": "3 Pb (1 at 3.00, 1 at 3.02 and 1 at 3.03 Å)"}, "lowest_mixture_of_other_formulas": [{"formula": "PbBr2", "space_group": "Pnma", "share_of_atoms": 0.833, "formation_energy_eV_per_atom": -1.055, "structure_is_from": "the Materials Project"}, {"formula": "PbAt2", "space_group": "R-3m", "share_of_atoms": 0.167, "formation_energy_eV_per_atom": -0.57, "structure_is_by_analogy": true}], "energy_above_that_mixture_meV_per_atom": 74}, "notes_on_the_results": {"notes": ["Through its 4 to 6 Br, each Pb shares edges with 0 to 2 Pb, and corners with 4 to 8 Pb (Pb–Br–Pb 103 to 148°). That count leaves out At.", "The formation energy is relative to fcc Pb, solid At₂ (a calculated form, as the solid has never been made) and solid Br₂.", "The relaxed crystal is itself among the listed phases, one built by analogy with a form of Pb₃IBr₅.", "No moments survive from a start with parallel spins.", "The band gap is indirect, from a point near k = (0.64, 0.08, 0.09) to Γ. The least direct gap lies at the zone-boundary point k = (0.5, 0.5, 0). Here k is in the reciprocal axes of the conventional cell."]}, "run_times": {"relaxation_and_ground_state": ["The learned potential PET-MAD, first guess at the structure, which DFT may not use (18 atoms): 14 s on 4 vCPUs (AMD EPYC).", "r²SCAN+rVV10 single point (18 atoms, 16 k-points, spin-polarised): 46 s on 16 vCPUs (Intel Xeon).", "r²SCAN+rVV10 single point (18 atoms, 12 k-points): 46 s on 4 vCPUs (Intel Xeon).", "r²SCAN+rVV10 relaxation, 2 runs (18 atoms): 79 s (60 k-points, 2 steps) and 3.5 min (16 k-points, 15 steps) on 16 vCPUs (Intel Xeon).", "r²SCAN+rVV10 single point with band energies, 3 runs (18 atoms, 16 k-points): from 22 s (bands at 43 k-points) to 25 s (bands at 59 k-points) on 16 vCPUs (Intel Xeon), summing to 69 s.", "r²SCAN+rVV10+SOC single point with band energies, 2 runs (18 atoms, 12 k-points): 3.7 min (bands at 12 k-points) and 44 min (with a search for the band edges over many further k-points) on 16 vCPUs (Intel Xeon).", "Together these used 15 vCPU-hours."]}}